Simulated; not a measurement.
{"formula": "Sr3InAlSi2", "space_group": "Imm2", "property": "orbital make-up of the electronic states", "method": {"name": "r²SCAN, with Löwdin's projections of the states", "program": "our DFT code", "known_error": "In our tests on 61 crystals, our DFT code and VASP agreed within 0.05 eV on a centre and 1 point on a share nine times in ten, but another choice of orbitals often changes a share by 10 to 60% of itself, and typically moves a centre by 0.1 eV, or by 0.3 for an early metal's d and 0.7 for a metal's p."}, "notes": ["Our DFT code projects the states on free atoms' orbitals, made orthogonal by Löwdin's method, and our own script averages over energy, so counts and shares are approximate.", "A shell's centre is the mean energy of the middle 80% of its filled states, over all its element's atoms, and its marks are the means around their 10% and 90% points. Its count includes its share of the bonds, so a formally empty shell has one too.", "Energies are from the Fermi level, and states are counted down to −17 eV. A shell may have gaps between its marks, so its centre is a mean and needn't be a level. Weight in a distant band can pull a mark far out, and the centre too.", "Densities of states are of both spins, and are converged to about 5%, except beside narrow peaks and in dips. Those at the Fermi level are averaged over about 0.1 eV, so beside a steep edge they take in its tail.", "The rest of the states lies in shells that aren't named, such as most elements' outer s, or in no orbital, as between the atoms. Most metals' empty p shells aren't projected on, so their neighbours' counts and shares take in part of that weight.", "The empty d shell of Sr is projected on for the shares, and not for the counts.", "The d shell of Sr is wide enough to take in part of the neighbours' states, so its weight at the Fermi level can be too high.", "These states are calculated without spin–orbit coupling, which would split In 5p."], "values": {"filled_shells": {"In 5s": {"electrons_per_atom": 1.2, "centre_eV": -6.17, "lower_mark_eV": -8.6, "upper_mark_eV": -2.9}, "In 5p": {"electrons_per_atom": 2.6, "centre_eV": -2.51, "lower_mark_eV": -7.0, "upper_mark_eV": -0.6}, "Al 3p": {"electrons_per_atom": 2.6, "centre_eV": -2.73, "lower_mark_eV": -7.4, "upper_mark_eV": -0.6}, "Si 3p": {"electrons_per_atom": 3.7, "centre_eV": -1.99, "lower_mark_eV": -4.3, "upper_mark_eV": -0.9}}, "states_at_the_fermi_level_per_eV_per_atom": 0.27, "mean_states_per_eV_per_atom_in_ranges_from_the_fermi_level": {"−1.5 to 0 eV": 0.49, "−0.3 to 0 eV": 0.28, "0 to 0.3 eV": 0.25, "0 to 1.5 eV": 0.47}, "shares_at_the_fermi_level_percent": {"Sr 4d": 53, "Si 3p": 16, "Al 3p": 11, "In 5p": 11, "In 5s": 2, "the rest": 7}, "states_at_the_fermi_level_per_eV_per_atom_of_its_element": {"Sr 4d": 0.33, "In 5s": 0.034, "In 5p": 0.21, "Al 3p": 0.21, "Si 3p": 0.15}}, "structure": {"cell": {"a": 4.27, "b": 4.867, "c": 19.546}, "sites": [["Sr", "2a", 0, 0, 0], ["Sr", "2a", 0, 0, 0.3715], ["Sr", "2b", 0, 0.5, 0.6829], ["In", "2b", 0, 0.5, 0.2511], ["Al", "2b", 0, 0.5, 0.1149], ["Si", "2a", 0, 0, 0.546], ["Si", "2a", 0, 0, 0.8311]], "relaxed_in": "r²SCAN", "starting_structure": "a calculated one from the Open Quantum Materials Database"}, "ground_state": {"method": "r²SCAN", "program": "our DFT code", "energy_above_hull_meV_per_atom": 34, "magnetic_order": "none"}, "notes_on_the_results": {"notes": ["Within 1.5 eV of the Fermi level the density of states, per eV and atom and averaged over about 0.1 eV, is highest (0.82) at −1.15 eV. Within 1.5 eV of the Fermi level it is lowest (0.24) at −0.35 eV."]}, "run_times": {"this_property": ["Our DFT code, r²SCAN single point with density of states, 2 runs (7 atoms, 9×9×9 k-mesh, 16×16×16 k-mesh for the density of states): 50 to 56 s each on 16 vCPUs (AMD EPYC).", "Of these, the runs added for the analysis of the shells (methods run: r²SCAN) used 13 vCPU-minutes.", "Of these, the runs added for the analysis of the Fermi level (methods run: r²SCAN) used 15 vCPU-minutes.", "A calculation may also rest on runs that weren't added for it."]}}